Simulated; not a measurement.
{"series": "Ions by the loss of EtCp from M(EtCp)H, in the gas", "what_changes": "the central atom, M", "about": "These values are gathered from the members' own records, and the series may have further members that aren't given here. A pair of members is compared in the methods that have both. The methods disagree on it if two put it in opposite orders, each by more than any stated margin, and it's otherwise too close to tell if one is within that margin. Signs are counted likewise. A percentage is null where the mean size is within the margin. Agreement between methods doesn't show that they're right.", "quantities": [{"quantity": "the threshold at 0 K of dissociative attachment, with the electron on what is lost, in eV", "methods_and_checks": ["A threshold is the least energy that an electron has to bring for the parts at rest, with no barrier or resonance calculated, and a negative one means that the step gives out energy. Single points in PySCF, in a triple-zeta basis with diffuse functions (quadruple zeta for CCSD(T)), on ωB97X-D3(BJ) structures, with a shared spin–orbit shift and, unless the value is vertical, zero-point energy. A member may never have been made. Each ion has the lowest form that any start reached. Other isomers weren't searched for, and may lie lower. Thresholds of attachment aren't checked against measurements."], "members": [{"member": "e⁻ + Co(EtCp)H → CoH + EtCp⁻", "note": "ωB97M-V is 0.45 eV from CCSD(T) for this value, so the main value is unsure. In the reference determinant of CCSD(T), CoH is a mixture of spins (⟨S²⟩ is 2.36, against 2.00 for a pure triplet), which makes CCSD(T) and B2GP-PLYP-D3(BJ) less sure. Its own record has more doubts.", "ωB97M-V": 1.47, "PBE0-D3(BJ)": 1.58, "r²SCAN-D4": 1.62, "B2GP-PLYP-D3(BJ)": 1.96, "CCSD(T)": 1.92}, {"member": "e⁻ + Ni(EtCp)H → NiH + EtCp⁻", "note": "ωB97M-V is 0.42 eV from CCSD(T) for this value, so the main value is unsure. In the reference determinant of B2GP-PLYP-D3(BJ), NiH is a mixture of spins (⟨S²⟩ is 1.41, against 0.75 for a pure doublet), which makes B2GP-PLYP-D3(BJ) less sure.", "ωB97M-V": 1.0, "PBE0-D3(BJ)": 1.15, "r²SCAN-D4": 1.47, "B2GP-PLYP-D3(BJ)": 1.36, "CCSD(T)": 1.42}], "agreement": {"margin": 0.05, "all methods": {"on_each_member's_sign": {"agree": 2, "disagree": 0}, "on_each_pair's_order": {"agree": 1, "disagree": 0}}, "PBE0-D3(BJ) against ωB97M-V": {"on_each_member's_sign": {"agree": 2, "disagree": 0}, "on_each_pair's_order": {"agree": 1, "disagree": 0}, "mean_difference": 0.13, "mean_absolute_difference_as_percent_of_the_mean_size": 10.5, "mean_absolute_difference_in_changes_between_members_as_percent_of_their_mean_size": 8.5}, "r²SCAN-D4 against ωB97M-V": {"on_each_member's_sign": {"agree": 2, "disagree": 0}, "on_each_pair's_order": {"agree": 1, "disagree": 0}, "mean_difference": 0.31, "mean_absolute_difference_as_percent_of_the_mean_size": 25.1, "mean_absolute_difference_in_changes_between_members_as_percent_of_their_mean_size": 68.1}, "B2GP-PLYP-D3(BJ) against ωB97M-V": {"on_each_member's_sign": {"agree": 2, "disagree": 0}, "on_each_pair's_order": {"agree": 1, "disagree": 0}, "mean_difference": 0.425, "mean_absolute_difference_as_percent_of_the_mean_size": 34.4, "mean_absolute_difference_in_changes_between_members_as_percent_of_their_mean_size": 27.7}, "CCSD(T) against ωB97M-V": {"on_each_member's_sign": {"agree": 2, "disagree": 0}, "on_each_pair's_order": {"agree": 1, "disagree": 0}, "mean_difference": 0.435, "mean_absolute_difference_as_percent_of_the_mean_size": 35.2, "mean_absolute_difference_in_changes_between_members_as_percent_of_their_mean_size": 6.4}}}, {"quantity": "the threshold at 0 K of dissociative ionisation, in eV", "methods_and_checks": ["A threshold is the least energy that an electron has to bring for the parts at rest, with no barrier or resonance calculated, and a negative one means that the step gives out energy. Single points in PySCF, in a triple-zeta basis with diffuse functions (quadruple zeta for CCSD(T)), on ωB97X-D3(BJ) structures, with a shared spin–orbit shift and, unless the value is vertical, zero-point energy. A member may never have been made. Each ion has the lowest form that any start reached. Other isomers weren't searched for, and may lie lower. The check that follows covers only the members that are marked as within it. On 16 measured thresholds of dissociative ionisation (of halomethanes, three hydrides and three carbonyls), ωB97M-V is off by a mean of 0.25 eV (2.1%), which passes the limit of 3% that was set beforehand, as do its trends."], "members": [{"member": "e⁻ + Co(EtCp)H → CoH⁺ + EtCp + 2 e⁻", "ωB97M-V": 11.21, "PBE0-D3(BJ)": 11.15, "r²SCAN-D4": 11.38, "B2GP-PLYP-D3(BJ)": 11.19, "CCSD(T)": 11.56}, {"member": "e⁻ + Ni(EtCp)H → NiH⁺ + EtCp + 2 e⁻", "note": "ωB97M-V is 0.48 eV from CCSD(T) for this value, so the main value is unsure.", "ωB97M-V": 11.25, "PBE0-D3(BJ)": 11.26, "r²SCAN-D4": 11.58, "B2GP-PLYP-D3(BJ)": 11.23, "CCSD(T)": 11.74}], "agreement": {"margin": 0.05, "all methods": {"on_each_member's_sign": {"agree": 2, "disagree": 0}, "on_each_pair's_order": {"agree": 0, "disagree": 0, "too_close_to_tell": 1}}, "PBE0-D3(BJ) against ωB97M-V": {"on_each_member's_sign": {"agree": 2, "disagree": 0}, "on_each_pair's_order": {"agree": 0, "disagree": 0, "too_close_to_tell": 1}, "mean_difference": -0.025, "mean_absolute_difference_as_percent_of_the_mean_size": 0.3, "mean_absolute_difference_in_changes_between_members_as_percent_of_their_mean_size": null}, "r²SCAN-D4 against ωB97M-V": {"on_each_member's_sign": {"agree": 2, "disagree": 0}, "on_each_pair's_order": {"agree": 0, "disagree": 0, "too_close_to_tell": 1}, "mean_difference": 0.25, "mean_absolute_difference_as_percent_of_the_mean_size": 2.2, "mean_absolute_difference_in_changes_between_members_as_percent_of_their_mean_size": null}, "B2GP-PLYP-D3(BJ) against ωB97M-V": {"on_each_member's_sign": {"agree": 2, "disagree": 0}, "on_each_pair's_order": {"agree": 0, "disagree": 0, "too_close_to_tell": 1}, "mean_difference": -0.02, "mean_absolute_difference_as_percent_of_the_mean_size": 0.2, "mean_absolute_difference_in_changes_between_members_as_percent_of_their_mean_size": null}, "CCSD(T) against ωB97M-V": {"on_each_member's_sign": {"agree": 2, "disagree": 0}, "on_each_pair's_order": {"agree": 0, "disagree": 0, "too_close_to_tell": 1}, "mean_difference": 0.42, "mean_absolute_difference_as_percent_of_the_mean_size": 3.7, "mean_absolute_difference_in_changes_between_members_as_percent_of_their_mean_size": null}}}, {"quantity": "the threshold at 0 K of dissociative attachment, with the electron on what remains, in eV", "methods_and_checks": ["A threshold is the least energy that an electron has to bring for the parts at rest, with no barrier or resonance calculated, and a negative one means that the step gives out energy. Single points in PySCF, in a triple-zeta basis with diffuse functions (quadruple zeta for CCSD(T)), on ωB97X-D3(BJ) structures, with a shared spin–orbit shift and, unless the value is vertical, zero-point energy. A member may never have been made. Each ion has the lowest form that any start reached. Other isomers weren't searched for, and may lie lower. Thresholds of attachment aren't checked against measurements."], "members": [{"member": "e⁻ + Co(EtCp)H → CoH⁻ + EtCp", "note": "The methods disagree on the spin of CoH⁻: the doublet is lower in B2GP-PLYP-D3(BJ), by up to 0.23 eV. The relaxed CoH⁻ is taken as the quartet in every method. ωB97M-V is 0.38 eV from CCSD(T) for this value, so the main value is unsure.", "ωB97M-V": 2.64, "PBE0-D3(BJ)": 2.55, "r²SCAN-D4": 2.44, "B2GP-PLYP-D3(BJ)": 2.99, "CCSD(T)": 3.01}, {"member": "e⁻ + Ni(EtCp)H → NiH⁻ + EtCp", "note": "The methods disagree on the spin of NiH⁻: the singlet is lower in B2GP-PLYP-D3(BJ), by up to 0.58 eV. The relaxed NiH⁻ is taken as the triplet in every method. ωB97M-V is 0.39 eV from CCSD(T) for this value, so the main value is unsure.", "ωB97M-V": 2.32, "PBE0-D3(BJ)": 2.29, "r²SCAN-D4": 2.43, "B2GP-PLYP-D3(BJ)": 2.71, "CCSD(T)": 2.72}], "agreement": {"margin": 0.05, "all methods": {"on_each_member's_sign": {"agree": 2, "disagree": 0}, "on_each_pair's_order": {"agree": 0, "disagree": 0, "too_close_to_tell": 1}}, "PBE0-D3(BJ) against ωB97M-V": {"on_each_member's_sign": {"agree": 2, "disagree": 0}, "on_each_pair's_order": {"agree": 1, "disagree": 0}, "mean_difference": -0.06, "mean_absolute_difference_as_percent_of_the_mean_size": 2.4, "mean_absolute_difference_in_changes_between_members_as_percent_of_their_mean_size": 18.8}, "r²SCAN-D4 against ωB97M-V": {"on_each_member's_sign": {"agree": 2, "disagree": 0}, "on_each_pair's_order": {"agree": 0, "disagree": 0, "too_close_to_tell": 1}, "mean_difference": -0.045, "mean_absolute_difference_as_percent_of_the_mean_size": 6.3, "mean_absolute_difference_in_changes_between_members_as_percent_of_their_mean_size": 96.9}, "B2GP-PLYP-D3(BJ) against ωB97M-V": {"on_each_member's_sign": {"agree": 2, "disagree": 0}, "on_each_pair's_order": {"agree": 1, "disagree": 0}, "mean_difference": 0.37, "mean_absolute_difference_as_percent_of_the_mean_size": 14.9, "mean_absolute_difference_in_changes_between_members_as_percent_of_their_mean_size": 12.5}, "CCSD(T) against ωB97M-V": {"on_each_member's_sign": {"agree": 2, "disagree": 0}, "on_each_pair's_order": {"agree": 1, "disagree": 0}, "mean_difference": 0.385, "mean_absolute_difference_as_percent_of_the_mean_size": 15.5, "mean_absolute_difference_in_changes_between_members_as_percent_of_their_mean_size": 9.4}}}]}